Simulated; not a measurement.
{"material": "amorphous SiO₂/largely crystalline HfO₂ with an oxide layer of 75% Zr and 25% Ce", "family": "dipole layers between amorphous silica and largely crystalline hafnia", "design": {"dopant": "Ce", "codopant": "Zr", "share": 75}, "added_cations_1e14_per_cm2": {"Ce": 1.81, "Zr": 5.44}, "method": "Learned potentials made this structure. NEP89 quenched the two films, and PET-MAD relaxed them, and then, with every mass set to 25 u, melted the middle of the stack at 5000 K, held it at 3200 K for 4.5 ps, cooled it to 1400 K in 9 ps and then to 100 K, and relaxed it. r²SCAN at 500 eV (PAW, Γ point, dipole correction) then relaxed it for up to 12 steps, towards 0.12 eV/Å. Atoms tagged 0 stayed where the potentials put them, and those tagged 2 moved as one body. The undoped stacks' and crystalline oxides' values were calculated beforehand in the DFT code, with the same PAW files. A threshold shift is the vacuum step of a blank, which is the same stack with a layer of HfO₂, less this stack's.", "check_against_measurements": "This method missed its check: for six elements, differences between mean shifts were 0.32 V off, where 0.25 was allowed and predicting no change gives 0.44. That supports a large change's direction, and not its size. The other quantities are unchecked. No measured shift was compared for Ce. No measured shift was compared for Zr.", "limits": "There is no silicon channel, gate metal or fixed charge, and the layer was put at the interface by hand. The potentials have no explicit long-range electrostatics. PET-MAD's energies favour large dipoles more than r²SCAN's do, so it probably exaggerates differences between layers. The slab's free faces can set its gap. The melt's height is fixed by an assumed volume for each oxide, which the added thickness mostly repeats.", "note": "This is one small glass. Its step scatters from glass to glass by 0.6 to 1.2 V, depending on the layer, so only the mean of many is a prediction. A state's shares are as the DFT code divides it among the atoms, and another division would give other shares.", "zero_of_the_shifts": "The blank only adds HfO₂ to HfO₂, which should shift nothing, yet its vacuum step lies 0.26 ± 0.05 V from that of the stack with no layer, for an unknown cause. So the zero of these shifts is unsure by about that much, and those from the blank were mostly more negative than the measured ones.", "threshold_shift_of_all_cells_V": {"mean": -0.289, "standard_error": 0.06, "cells": 124, "mean_from_the_stack_with_no_layer": -0.02}, "r2SCAN": {"vacuum_step_hafnia_less_silica_eV": -2.824, "slab_gap_eV": 0.762, "highest_filled_state_shares": {"O": 0.96, "Si": 0.04, "Hf": 0.0, "Ce": 0.0, "Zr": 0.0}, "lowest_empty_state_shares": {"O": 0.04, "Si": 0.0, "Hf": 0.0, "Ce": 0.95, "Zr": 0.0}, "threshold_shift_V": 0.438, "largest_force_left_eV_per_angstrom": 0.097, "dopants": {"Ce": {"effective_coordination_number": 6.03, "oxygen_bond_angstrom": 2.317, "share_of_its_oxygens_on_Si": 0.29, "share_of_its_oxygens_on_Hf": 0.57}, "Zr": {"effective_coordination_number": 5.23, "oxygen_bond_angstrom": 2.082, "share_of_its_oxygens_on_Si": 0.48, "share_of_its_oxygens_on_Hf": 0.48}}, "Si_O_Si_bridges": 39, "oxygens_on_one_Si": 19, "O_O_bonds": 0}, "structure_from_the_learned_potentials": {"cell_angstrom": [10.5, 10.5, 29.0], "elements": "O Si Si Si O O O Si O O O Si Si O Si O Si Si Si O Si O O Si O O O Si Si O O O O O Si O O Si O O Si O O O O Si O O Si O O O O Si O Si O O O Si Si O O Si O O O O O O O O Hf O O Hf O O O O Hf O O Hf Hf O Hf O O O Hf O Hf O O O O O Hf O Hf O O O Hf O O Hf O O Hf Hf O O Hf O O O O Hf Hf O O O O Hf O Hf O O Hf O O O Hf O O O Hf O Hf O O Hf O O O O O O Ce O O Zr Zr O Zr O Zr O O O O O Zr Zr Ce O", "tags": "111000111110010001101110010110011100010110000011001010110000011100100001212122111212211222111112212121112212111121222211221111222212112222221121111111111111111111111111", "positions_angstrom": [[9.778, 3.675, 18.107], [4.711, 6.401, 13.01], [6.374, 7.394, 9.067], [1.159, 3.825, 5.866], [6.919, 7.622, 5.881], [6.469, 1.469, 6.103], [10.27, 4.265, 9.867], [9.829, 4.059, 11.442], [7.488, 0.006, 15.584], [7.818, 9.829, 10.774], [3.04, 8.668, 10.819], [8.874, 3.632, 6.191], [10.361, 4.846, 8.366], [1.307, 1.396, 13.301], [3.841, 4.795, 5.669], [1.033, 4.197, 7.452], [7.846, 0.888, 6.78], [8.002, 0.7, 9.947], [4.191, 9.497, 10.007], [4.77, 3.497, 5.27], [7.519, 5.976, 11.541], [9.596, 0.976, 9.771], [10.461, 2.398, 15.532], [8.081, 8.376, 6.765], [1.217, 0.791, 8.102], [1.723, 6.303, 15.302], [1.856, 8.238, 7.283], [6.416, 9.407, 15.005], [0.38, 0.102, 9.321], [8.982, 2.022, 6.484], [10.392, 9.069, 8.735], [3.591, 6.158, 11.816], [5.418, 8.437, 9.847], [4.136, 7.957, 13.232], [2.26, 1.358, 7.0], [3.602, 4.779, 7.268], [3.718, 9.927, 8.493], [8.428, 0.148, 16.924], [2.317, 4.683, 5.077], [8.242, 4.518, 11.578], [1.227, 1.546, 14.918], [7.567, 8.204, 8.324], [1.594, 2.268, 5.851], [10.159, 4.002, 5.239], [4.715, 6.122, 5.348], [6.066, 3.047, 6.154], [1.447, 7.615, 12.713], [7.068, 1.857, 10.598], [0.318, 7.854, 7.759], [0.245, 6.421, 8.532], [1.147, 0.348, 10.784], [8.157, 9.908, 6.224], [9.769, 10.469, 12.638], [4.162, 3.597, 8.211], [9.854, 0.46, 17.969], [2.917, 7.673, 12.093], [7.372, 3.883, 5.629], [3.384, 2.216, 7.812], [7.768, 0.681, 8.366], [3.17, 9.232, 7.116], [5.41, 7.195, 6.358], [4.272, 3.574, 9.819], [6.925, 6.259, 10.058], [0.306, 1.058, 12.058], [5.585, 6.609, 7.873], [2.811, 0.039, 6.223], [1.363, 0.079, 15.676], [9.612, 7.793, 6.638], [8.996, 4.578, 7.514], [4.389, 8.449, 6.426], [5.712, 3.369, 7.725], [1.883, 3.629, 18.352], [4.289, 0.101, 23.494], [4.701, 7.271, 18.155], [5.762, 0.102, 22.109], [3.294, 0.079, 19.779], [2.997, 8.858, 23.866], [8.282, 7.1, 21.915], [6.666, 7.992, 15.808], [7.212, 8.884, 20.338], [0.279, 6.402, 13.853], [8.285, 3.601, 21.916], [9.73, 8.882, 19.746], [4.289, 3.602, 23.497], [6.873, 5.354, 22.401], [4.54, 5.036, 16.873], [0.611, 5.305, 18.61], [5.756, 7.102, 22.107], [0.19, 1.851, 23.917], [0.19, 8.853, 23.92], [6.092, 1.67, 18.229], [9.701, 5.352, 20.05], [8.342, 3.63, 19.781], [7.207, 1.724, 20.205], [1.877, 5.414, 20.286], [3.036, 0.102, 21.909], [5.437, 8.85, 23.922], [2.008, 8.858, 19.974], [9.541, 3.601, 23.498], [9.583, 5.347, 15.327], [1.623, 5.356, 22.395], [1.9, 1.825, 20.282], [4.957, 1.933, 16.64], [9.919, 6.856, 17.908], [1.626, 1.853, 22.394], [0.505, 7.105, 22.104], [6.632, 3.579, 18.579], [6.876, 1.852, 22.402], [4.714, 10.384, 18.182], [2.094, 0.489, 18.148], [5.9, 8.794, 18.76], [3.278, 7.095, 19.741], [5.761, 3.602, 22.11], [7.193, 5.416, 20.203], [1.626, 8.854, 22.393], [0.51, 0.103, 22.104], [0.188, 5.353, 23.92], [5.435, 5.353, 23.923], [7.582, 5.272, 16.865], [3.284, 3.618, 19.847], [9.539, 7.102, 23.497], [8.287, 0.096, 21.917], [7.352, 10.309, 18.248], [7.058, 3.385, 14.951], [9.735, 1.924, 20.066], [8.687, 0.105, 19.892], [3.034, 3.604, 21.913], [9.544, 0.099, 23.496], [8.248, 5.354, 23.871], [8.25, 1.854, 23.872], [0.624, 1.992, 18.606], [2.994, 5.358, 23.866], [4.418, 5.253, 19.725], [9.35, 7.737, 14.387], [6.875, 8.852, 22.4], [3.03, 7.111, 21.911], [0.509, 3.604, 22.105], [2.998, 1.855, 23.866], [4.286, 7.104, 23.495], [5.438, 1.852, 23.923], [8.658, 7.139, 19.801], [4.494, 8.824, 20.19], [8.248, 8.851, 23.873], [6.013, 5.507, 18.2], [4.912, 9.948, 15.274], [6.238, 6.061, 12.58], [2.752, 2.071, 15.34], [6.768, 9.259, 13.449], [2.818, 8.709, 16.664], [10.068, 2.502, 11.795], [4.961, 3.414, 14.932], [4.543, 0.384, 10.743], [7.279, 7.285, 18.326], [8.45, 9.021, 12.493], [5.173, 2.227, 11.043], [9.188, 9.1, 16.743], [3.444, 0.285, 16.297], [4.924, 2.783, 12.913], [8.502, 7.067, 16.179], [4.403, 5.677, 14.433], [0.147, 4.962, 12.503], [4.424, 1.99, 19.586], [2.123, 6.645, 18.06], [8.608, 7.102, 11.891], [3.384, 6.696, 16.194], [8.717, 3.607, 15.985], [0.79, 8.953, 17.614], [7.996, 1.823, 17.133]]}, "structure_after_r2SCAN": {"cell_angstrom": [10.5, 10.5, 29.0], "elements": "O Si Si Si O O O Si O O O Si Si O Si O Si Si Si O Si O O Si O O O Si Si O O O O O Si O O Si O O Si O O O O Si O O Si O O O O Si O Si O O O Si Si O O Si O O O O O O O O Hf O O Hf O O O O Hf O O Hf Hf O Hf O O O Hf O Hf O O O O O Hf O Hf O O O Hf O O Hf O O Hf Hf O O Hf O O O O Hf Hf O O O O Hf O Hf O O Hf O O O Hf O O O Hf O Hf O O Hf O O O O O O Ce O O Zr Zr O Zr O Zr O O O O O Zr Zr Ce O", "tags": "111000111110010001101110010110011100010110000011001010110000011100100001212122111212211222111112212121112212111121222211221111222212112222221121111111111111111111111111", "positions_angstrom": [[10.22, 3.68, 17.782], [5.007, 6.471, 12.849], [6.403, 7.361, 9.044], [1.159, 3.825, 5.866], [6.919, 7.622, 5.881], [6.469, 1.469, 6.103], [10.358, 4.194, 9.834], [9.958, 3.975, 11.392], [8.033, 0.022, 15.171], [7.955, 9.901, 10.789], [3.178, 8.776, 10.842], [8.874, 3.632, 6.191], [10.361, 4.846, 8.366], [1.61, 1.423, 13.097], [3.841, 4.795, 5.669], [1.033, 4.197, 7.452], [7.846, 0.888, 6.78], [8.092, 0.754, 9.921], [4.31, 9.533, 9.957], [4.77, 3.497, 5.27], [7.742, 5.973, 11.377], [9.672, 1.025, 9.713], [10.954, 2.329, 15.453], [8.081, 8.376, 6.765], [1.217, 0.791, 8.102], [2.113, 6.352, 15.11], [1.856, 8.238, 7.283], [6.828, 9.461, 14.817], [0.404, 0.082, 9.282], [8.982, 2.022, 6.484], [10.392, 9.069, 8.735], [3.907, 6.25, 11.649], [5.499, 8.426, 9.857], [4.324, 7.956, 13.222], [2.26, 1.358, 7.0], [3.602, 4.779, 7.268], [3.718, 9.927, 8.493], [8.938, 0.131, 16.545], [2.317, 4.683, 5.077], [8.403, 4.502, 11.542], [1.656, 1.51, 14.705], [7.567, 8.204, 8.324], [1.594, 2.268, 5.851], [10.159, 4.002, 5.239], [4.715, 6.122, 5.348], [6.066, 3.047, 6.154], [1.667, 7.554, 12.58], [7.221, 1.956, 10.565], [0.318, 7.854, 7.759], [0.245, 6.421, 8.532], [1.215, 0.276, 10.712], [8.157, 9.908, 6.224], [10.022, 10.409, 12.689], [4.162, 3.597, 8.211], [10.356, 0.427, 17.574], [3.148, 7.7, 12.023], [7.372, 3.883, 5.629], [3.384, 2.216, 7.812], [7.768, 0.681, 8.366], [3.17, 9.232, 7.116], [5.41, 7.195, 6.358], [4.28, 3.612, 9.817], [6.993, 6.178, 9.963], [0.471, 1.014, 11.999], [5.585, 6.609, 7.873], [2.811, 0.039, 6.223], [1.804, 0.001, 15.377], [9.612, 7.793, 6.638], [8.996, 4.578, 7.514], [4.389, 8.449, 6.426], [5.712, 3.369, 7.725], [2.35, 3.621, 17.947], [4.844, 0.077, 23.104], [5.171, 7.191, 17.79], [6.317, 0.078, 21.719], [3.826, 0.029, 19.41], [3.552, 8.835, 23.476], [8.837, 7.076, 21.525], [6.938, 8.272, 15.95], [7.732, 8.856, 19.914], [0.609, 6.29, 13.707], [8.84, 3.577, 21.526], [10.27, 8.862, 19.358], [4.844, 3.578, 23.107], [7.429, 5.33, 22.01], [4.927, 4.941, 16.63], [1.101, 5.293, 18.228], [6.312, 7.079, 21.717], [0.745, 1.827, 23.527], [0.745, 8.829, 23.529], [6.592, 1.631, 17.92], [10.234, 5.344, 19.697], [8.869, 3.595, 19.417], [7.73, 1.69, 19.833], [2.389, 5.366, 19.897], [3.591, 0.078, 21.518], [5.992, 8.826, 23.532], [2.532, 8.844, 19.675], [10.096, 3.577, 23.107], [10.094, 5.306, 15.282], [2.178, 5.332, 22.005], [2.411, 1.839, 19.886], [5.417, 1.992, 16.383], [10.369, 6.841, 17.558], [2.182, 1.83, 22.004], [1.06, 7.081, 21.714], [7.172, 3.547, 18.202], [7.432, 1.828, 22.012], [5.233, 10.374, 17.794], [2.582, 0.447, 17.814], [6.437, 8.728, 18.242], [3.79, 7.09, 19.387], [6.316, 3.579, 21.72], [7.716, 5.368, 19.847], [2.181, 8.83, 22.002], [1.066, 0.079, 21.713], [0.743, 5.329, 23.529], [5.99, 5.329, 23.533], [7.815, 5.26, 16.352], [3.759, 3.585, 19.448], [10.094, 7.078, 23.106], [8.842, 0.072, 21.526], [7.869, 10.279, 17.856], [7.606, 3.271, 14.556], [10.255, 1.881, 19.665], [9.208, 0.056, 19.501], [3.589, 3.58, 21.522], [10.099, 0.076, 23.106], [8.803, 5.33, 23.48], [8.805, 1.83, 23.481], [1.111, 1.98, 18.184], [3.549, 5.334, 23.476], [4.922, 5.215, 19.414], [9.597, 7.564, 14.145], [7.43, 8.828, 22.01], [3.585, 7.087, 21.52], [1.064, 3.58, 21.714], [3.553, 1.831, 23.475], [4.841, 7.08, 23.105], [5.993, 1.828, 23.532], [9.193, 7.124, 19.452], [5.032, 8.794, 19.733], [8.803, 8.827, 23.483], [6.454, 5.441, 17.904], [5.388, 10.177, 14.874], [6.542, 6.147, 12.492], [3.165, 2.048, 15.112], [7.097, 8.882, 13.356], [3.36, 8.72, 16.35], [10.155, 2.422, 11.792], [5.472, 3.482, 14.736], [4.737, 0.421, 10.654], [7.793, 7.156, 18.006], [8.749, 8.937, 12.323], [5.314, 2.279, 10.916], [9.67, 9.07, 16.372], [3.933, 0.319, 15.999], [5.135, 2.875, 12.779], [8.895, 6.996, 15.979], [4.762, 5.677, 14.245], [0.361, 4.836, 12.425], [4.938, 1.963, 19.248], [2.57, 6.699, 17.753], [8.884, 7.092, 11.544], [3.838, 6.683, 15.913], [9.137, 3.546, 15.701], [1.291, 8.947, 17.164], [8.481, 1.793, 16.799]]}, "run_times": ["melt and quench of 2 cells with the learned potential PET-MAD, 64 runs (168 atoms): 2,177 to 7,781 s each on 4 vCPUs (AMD EPYC, Intel Xeon).", "r²SCAN relaxation, 128 runs (168 atoms): 385 to 3,536 s each on 16 vCPUs (AMD EPYC, Intel Xeon).", "HSE06 single point, 4 runs (168 atoms): 550 to 2,776 s each on 16 vCPUs (AMD EPYC, Intel Xeon)."]}